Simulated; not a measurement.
{"formula": "ScTaFe2", "space_group": "P4/mmm", "property": "magnetic ground state among collinear orders", "method": {"name": "r²SCAN", "program": "dft", "known_error": "On metals of V to Ni other than oxides and halides in our tests, it told rightly whether a magnet has a net moment or is an antiferromagnet in 82 of 96, made strong magnets' net moments 14% too large on average, and gave moments to 13 of 22 that have no magnetic order. Its competing phases and elements may have used any of our builds. Put on one zero, their energies agreed within 0.13 meV per atom in nine of ten, but about one magnetic run in fifty ended in another state."}, "notes": ["The moments are spins alone, and a site's is that within a sphere whose radius is about 0.4 of its atom's shortest bond.", "The values with spin–orbit coupling rest on a further run, with no atom moved and the spins started along c. All the others leave it out.", "r²SCAN puts the magnetic metals Cr, Fe and Co too low in energy beside many of their compounds, so one that has been made can seem unstable, most of all where that element is among its competing phases.", "Plain r²SCAN's moments in the antiferromagnetic metals that we tested were about right where the measured ones are large, but 1 to 2 μB too high where those are about 2 μB or less. Plain r²SCAN also gives moments, small or large, to many metals that have no magnetic order."], "caution": "Some of these results are doubtful; see the notes after them.", "structure": {"cell": {"a": 3.073, "c": 6.199}, "sites": [["Sc", "1a", 0, 0, 0], ["Ta", "1b", 0, 0, 0.5], ["Fe", "2h", 0.5, 0.5, 0.2703]], "relaxed_in": "r²SCAN", "starting_structure": "a calculated one from the Alexandria database"}, "values": {"magnetic_order": "antiferromagnetic", "kind_of_order_is_decided_in_this_method": true, "net_moment_μB_per_formula_unit": 0.0, "site_moments_μB": {"Fe": [1.0, -1.0]}, "with_spin_orbit": {"sizes_of_spin_moments_μB": {"Fe": 1.0}}, "without_it_on_the_same_k_points": {"sizes_of_spin_moments_μB": {"Fe": 1.01}}, "list_of_orders": [{"order": "the ground state's order (spins opposed in all of the Fe–Fe pairs at 2.87 Å, none at 3.05 Å and all at 3.32 Å)", "energy_meV_per_magnetic_atom": -14.9}, {"order": "spins opposed in none of the Fe–Fe pairs at 2.87 Å, half at 3.05 Å and none at 3.32 Å", "energy_meV_per_magnetic_atom": -13.5}, {"order": "spins opposed in none of the Fe–Fe pairs at 2.87 Å, half at 3.05 Å and all at 3.32 Å (0.8 μB on Fe)", "energy_meV_per_magnetic_atom": -9.7}, {"order": "spins opposed in all of the Fe–Fe pairs at 2.87 Å, none at 3.05 Å and none at 3.32 Å (0.7 μB on Fe)", "energy_meV_per_magnetic_atom": -4.9}, {"order": "no moments", "energy_meV_per_magnetic_atom": 0}]}, "ground_state": {"method": "r²SCAN", "program": "dft", "energy_above_hull_meV_per_atom": 103}, "notes_on_the_results": {"notes": ["By their coarse meshes of k-points, the list's energies can be several meV off.", "Spins are opposed in all of the Fe–Fe pairs at 2.85 Å and in none at 3.07 Å. The spins form alternating (001) layers, 2.9 to 3.4 Å apart.", "This is the lowest state found from 20 collinear starts. The list's distances and energies, per Fe, are from rougher runs with fewer k-points, on the structure relaxed from parallel spins. With the two compared states relaxed and with the full k-points, this state lies 21 meV per Fe below the state without moments. The list leaves out further states, from −4.6 up."]}}